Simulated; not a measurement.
{"formula": "La2Cu2As3O", "space_group": "P2_1/m", "property": "orbital make-up of the electronic states", "method": {"name": "r²SCAN, with Löwdin's projections of the states", "program": "our DFT code", "known_error": "In our tests on 61 crystals, our DFT code and VASP agreed within 0.05 eV on a centre and 1 point on a share nine times in ten, but another choice of orbitals often changes a share by 10 to 60% of itself, and typically moves a centre by 0.1 eV, or by 0.3 for an early metal's d and 0.7 for a metal's p."}, "notes": ["Our DFT code projects the states on free atoms' orbitals, made orthogonal by Löwdin's method, and our own script averages over energy, so counts and shares are approximate.", "A shell's centre is the mean energy of the middle 80% of its filled states, over all its element's atoms, and its marks are the means around their 10% and 90% points. Its count includes its share of the bonds, so a formally empty shell has one too.", "What a shell has below the lowest energy that is counted, as in the 2s bands of N, O and F, is left out, so its count can be short.", "Energies are from the Fermi level, and states are counted down to −12 eV, or −17 for As 4s. A shell may have gaps between its marks, so its centre is a mean and needn't be a level. Weight in a distant band can pull a mark far out, and the centre too.", "Densities of states are of both spins, and are converged to about 5%, except beside narrow peaks and in dips. Those at the Fermi level are averaged over about 0.1 eV, so beside a steep edge they take in its tail.", "The rest of the states lies in shells that aren't named, such as most elements' outer s, or in no orbital, as between the atoms. Most metals' empty p shells aren't projected on, so their neighbours' counts and shares take in part of that weight.", "The d shell of La is wide enough to take in part of the neighbours' states, so its weight in the filled states and at the Fermi level can be too high.", "The f shell of La is empty in the free atom, so its count is mixed in from other states, and its weight in the filled states and at the Fermi level depends much on the projection.", "The remaining notes are on the crystal's structure and ground state.", "r²SCAN binds monovalent Cu in oxides too weakly against divalent Cu and the metal, by about 0.1 eV for each Cu atom in our test against measurement. So it makes Cu₂O unstable against CuO and Cu, though the real one is stable."], "structure": {"cell": {"a": 4.07, "b": 4.034, "c": 19.094, "beta": 90.71}, "sites": [["La", "2e", 0.2306, 0.25, 0.1324], ["La", "2e", 0.2537, 0.25, 0.5647], ["Cu", "2e", 0.7351, 0.25, 0.2717], ["Cu", "2e", 0.7608, 0.25, 0.7289], ["As", "2e", 0.2397, 0.25, 0.3408], ["As", "2e", 0.2656, 0.25, 0.8067], ["As", "2e", 0.6957, 0.25, 0.0022], ["O", "2e", 0.75, 0.25, 0.5003]], "relaxed_in": "r²SCAN", "starting_structure": "a guess, made by putting other elements into another crystal's structure, and relaxing or resizing it with learned potentials"}, "values": {"filled_shells": {"La 5d": {"electrons_per_atom": 1.7, "centre_eV": -3.07, "lower_mark_eV": -7.7, "upper_mark_eV": -0.7}, "La 4f": {"electrons_per_atom": 0.2, "centre_eV": -2.28, "lower_mark_eV": -4.5, "upper_mark_eV": -0.3}, "Cu 3d": {"electrons_per_atom": 9.7, "centre_eV": -2.92, "lower_mark_eV": -4.0, "upper_mark_eV": -1.6}, "As 4s": {"electrons_per_atom": 1.6, "centre_eV": -10.84, "lower_mark_eV": -12.2, "upper_mark_eV": -6.3}, "As 4p": {"electrons_per_atom": 3.7, "centre_eV": -2.89, "lower_mark_eV": -5.0, "upper_mark_eV": -0.6}, "O 2p": {"electrons_per_atom": 4.7, "centre_eV": -3.49, "lower_mark_eV": -4.3, "upper_mark_eV": -2.6}}, "states_at_the_fermi_level_per_eV_per_atom": 0.48, "mean_states_per_eV_per_atom_in_ranges_from_the_fermi_level": {"−1.5 to 0 eV": 0.53, "−0.3 to 0 eV": 0.46, "0 to 0.3 eV": 0.33, "0 to 1.5 eV": 0.17}, "shares_at_the_fermi_level_percent": {"As 4p": 55, "Cu 3d": 19, "La 5d": 13, "La 4f": 5, "O 2p": 2, "As 4s": 1, "the rest": 5}, "states_at_the_fermi_level_per_eV_per_atom_of_its_element": {"La 5d": 0.25, "La 4f": 0.089, "Cu 3d": 0.37, "As 4s": 0.018, "As 4p": 0.69, "O 2p": 0.065}}, "ground_state": {"method": "r²SCAN", "program": "our DFT code", "energy_above_hull_meV_per_atom": 7, "magnetic_order": "none"}, "notes_on_the_results": {"notes": ["Within 1.5 eV of the Fermi level the density of states, per eV and atom and averaged over about 0.1 eV, is highest (0.71) at the lower end of that range. Within 1.5 eV of the Fermi level it is lowest (0.089) at +1.25 eV."]}, "run_times": {"this_property": ["Our DFT code, r²SCAN single point with density of states (16 atoms, 243 k-points, 1,024-point k-mesh for the density of states): 97 s on 16 vCPUs (AMD EPYC)."]}}